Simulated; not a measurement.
{"formula": "EuYbSi4N7", "space_group": "P6_3mc", "property": "a calculation that gave no result", "of": {"calculation": "harmonic phonons", "settings": {"functional": "r2SCAN", "listed": true, "wide": true}}, "method": {"name": "harmonic phonons, for the crystal as relaxed in r²SCAN", "program": "dft"}, "notes": ["The remaining notes are on the crystal's structure and ground state.", "r²SCAN can make the volume of a compound of divalent Eu 5% too small. r²SCAN binds trivalent Yb too weakly, by about 0.6 eV for each Yb atom beyond its usual error, and divalent YbCl₂ by 0.4, in our tests against measurement. It also puts Yb's filled 4f levels too high, which narrows the gap of a compound of divalent Yb or closes it.", "r²SCAN can give a metal moments that are too large, or that the real one lacks, and can choose the wrong order."], "caution": "Some of these results are doubtful; see the notes after them.", "structure": {"cell": {"a": 5.978, "c": 9.774}, "sites": [["Eu", "2b", "1/3", "2/3", 0], ["Yb", "2b", "1/3", "2/3", 0.3654], ["Si", "2a", 0, 0, 0.44], ["Si", "6c", 0.1735, 0.8265, 0.6742], ["N", "2a", 0, 0, 0.2497], ["N", "6c", 0.1534, 0.8466, 0.5008], ["N", "6c", 0.4897, 0.5103, 0.7257]], "relaxed_in": "r²SCAN", "starting_structure": "a measured one from the Crystallography Open Database"}, "ground_state": {"method": "r²SCAN", "program": "dft", "energy_above_hull_meV_per_atom": 0, "magnetic_order": "antiferromagnetic", "kind_of_order_is_decided_in_this_method": false}, "notes_on_the_results": {"notes": ["The spectrum isn't settled, since shifts of the atoms by about 0.003 Å changed the energy or the moments by more than harmonic forces allow.", "The remaining notes are on the crystal's structure and ground state.", "The magnetic order is undecided, since the lowest states are too close to rank with confidence.", "Its orbitals stay ordered only under a strain of 1.5%, more than they cause, so that was kept, and its energy is a little above its minimum.", "A distortion to a lower symmetry shifts atoms by up to 0.01 Å, which is averaged out in the structure that is given.", "The ground state's Fermi level lies about 0.1 eV below a gap of about 1.8 eV, with 2 holes between them for every 26 atoms. r²SCAN puts europium's filled 4f states too high, which often closes a gap. In that functional the crystal's electrons nearly fill whole bands, so the real one may well be a semiconductor.", "A further run with spin–orbit coupling ended with markedly other moments than the ground state's, which may or may not be the coupling's doing."]}, "run_times": {"this_calculation": ["r²SCAN single point, 93 runs (26 atoms, 128 k-points, spin-polarised): 7.2 to 34 min each on 16 vCPUs, summing to 33 h.", "r²SCAN single point, with its SCF unconverged, 21 runs (26 atoms, 128 k-points, spin-polarised): 6.3 to 13 min each on 16 vCPUs, summing to 2.7 h.", "Together these used 569 vCPU-hours."]}}